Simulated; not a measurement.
{"formula": "SrSiTeO6", "space_group": "P312", "property": "Pockels effect", "method": {"name": "r²SCAN perturbation theory for χ⁽²⁾, the Raman tensors, the Born charges and the vibrations at Γ, in a clamped cell at 0 K and at low optical frequency", "program": "The DFT code, with our own scripts for combining those by Veithen, Gonze and Ghosez's formula", "known_error": "In our tests on ten bulk crystals with gaps over 1.5 eV in r²SCAN, a main entry was typically 16% from the measured one and 0.6 to 1.3 times it, but three or four times off against films of AlN and GaN, and other entries were rougher."}, "notes": ["r is in Voigt's notation, with x along a and z along c. Symmetry gives the entries that aren't listed, and all change sign in the inverted crystal.", "Each largest value is over all polarisations of the light and directions of the field. The field's sense, which isn't given, is the one that makes r positive, and its parts' signs follow that.", "A field E changes the refractive index n by −n³rE/2.", "The values leave out spin–orbit coupling.", "The remaining notes are on the crystal's structure and ground state.", "The gap in r²SCAN is typically 20 to 30% too narrow, by our tests."], "values": {"largest_r_pm_per_V": 1.38, "largest_n3r_pm_per_V": 8.24, "largest_n3r_over_the_permittivity_along_the_field_pm_per_V": 0.85, "of_the_largest_r": {"light_polarised": "along a", "field": "at θ = 90° from z and φ = 90° from x", "electrons_part_pm_per_V": 1.09, "ions_part_pm_per_V": 0.29, "clamped_permittivity_along_the_field": 9.7, "vibrations_that_give_most": [{"frequency_cm-1": 569, "part_pm_per_V": -0.59, "kinetic_energy": "62% on O and 37% on Si"}, {"frequency_cm-1": 350, "part_pm_per_V": 0.35, "kinetic_energy": "80% on O and 20% on Te"}, {"frequency_cm-1": 128, "part_pm_per_V": 0.17, "kinetic_energy": "73% on Sr, 13% on Te and 11% on O"}]}, "r_pm_per_V": {"r22": 1.38, "r41": 0.03}, "electrons_parts_pm_per_V": {"r22": 1.09, "r41": 0.0}, "ions_parts_pm_per_V": {"r22": 0.29, "r41": 0.03}, "refractive_indices_for_light_polarised": {"across c": 1.816, "along c": 1.677}}, "structure": {"cell": {"a": 4.952, "c": 5.44}, "sites": [["Sr", "1a", 0, 0, 0], ["Si", "1d", "1/3", "2/3", 0.5], ["Te", "1f", "2/3", "1/3", 0.5], ["O", "6l", 0.0187, 0.3912, 0.6915]], "relaxed_in": "r²SCAN", "starting_structure": "a calculated one, made by putting other elements into a structure from the Materials Project or the Crystallography Open Database and relaxing it with the learned potential PET-OMat"}, "ground_state": {"method": "r²SCAN", "program": "dft", "energy_above_hull_meV_per_atom": 9, "magnetic_order": "none"}, "notes_on_the_results": {"notes": ["The electrons' response keeps r²SCAN's own gap, which is about 4.3 eV on its k-mesh, though a mesh can miss the band edges. The cell is clamped, as above its acoustic resonances, so the part that a piezoelectric strain adds is left out.", "The product n³r is largest for about the same light and field as r.", "The ratio of n³r to the clamped permittivity along the field is largest for about the same light and field as r."]}, "run_times": {"this_property": ["r²SCAN DFPT Raman tensors and χ⁽²⁾ with their ground state (9 atoms, 48 k-points, 4×4×4 k-mesh for the density and further k-points of its own for the field's response): 24 s on 16 vCPUs (Intel Xeon 6975P-C).", "r²SCAN DFPT Γ-point phonons, permittivity and Born charges with their ground state (9 atoms, 81 k-points, further k-points of its own for the field's response): 55 s on 4 vCPUs (Intel Xeon Platinum 8488C).", "Together these used 10 vCPU-minutes."]}}